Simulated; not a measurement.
{"formula": "Ca2NiRuSi2", "space_group": "P-4m2", "property": "Bader charges", "method": {"name": "r²SCAN, with Bader's analysis of the density", "program": "our DFT code", "known_error": "In our tests on over 100 crystals, our DFT code's and VASP's mean charges of an element differed by 0.01 e in the median, and by about 0.3 e at most, in perchlorates, where our DFT code's match a calculation with all the electrons."}, "notes": ["A Bader charge is not an oxidation state: in a salt it's usually smaller, and in an alloy it also counts how the atoms share the space.", "Our own script averages the atoms' charges, and gives any maximum of the density on a bond between two like atoms of a non-metal or metalloid to those atoms.", "Electrons between the atoms, as in an electride, count as an atom's unless the density has a maximum there."], "values": {"mean_charges_e": {"Ca": 1.31, "Ni": -0.44, "Ru": -1.18, "Si": -0.5}, "mean_basin_volumes_Å3": {"Ca": 15.0, "Ni": 14.3, "Ru": 20.4, "Si": 24.5}}, "structure": {"cell": {"a": 4.032, "c": 6.996}, "sites": [["Ca", "2g", 0, 0.5, 0.328], ["Ni", "1a", 0, 0, 0], ["Ru", "1b", 0.5, 0.5, 0], ["Si", "2g", 0, 0.5, 0.8208]], "relaxed_in": "r²SCAN", "starting_structure": "a calculated one from the Open Quantum Materials Database"}, "ground_state": {"method": "r²SCAN", "program": "our DFT code", "energy_above_hull_meV_per_atom": 23, "magnetic_order": "none"}, "run_times": {"this_property": ["Our DFT code, r²SCAN single point with Bader charges (6 atoms, 720 k-points): 26 s on 4 vCPUs (AMD EPYC)."]}}